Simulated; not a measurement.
{"formula": "C10H6CoN6NaO8", "space_group": "P-1", "property": "orbital make-up of the electronic states", "method": {"name": "r²SCAN+rVV10, with Löwdin's projections of the states", "program": "our DFT code", "known_error": "In our tests on 61 crystals, our DFT code and VASP agreed within 0.05 eV on a centre and 1 point on a share nine times in ten, but another choice of orbitals often changes a share by 10 to 60% of itself, and typically moves a centre by 0.1 eV, or by 0.3 for an early metal's d and 0.7 for a metal's p."}, "notes": ["Our DFT code projects the states on free atoms' orbitals, made orthogonal by Löwdin's method, and our own script averages over energy, so counts and shares are approximate.", "A shell's centre is the mean energy of the middle 80% of its filled states, over all its element's atoms, and its marks are the means around their 10% and 90% points. Its count includes its share of the bonds, so a formally empty shell has one too.", "What a shell has below the lowest energy that is counted, as in the 2s bands of N, O and F, is left out, so its count can be short.", "Energies are from the valence-band top, and states are counted down to −12 eV. A shell may have gaps between its marks, so its centre is a mean and needn't be a level. Weight in a distant band can pull a mark far out, and the centre too.", "The shares of the highest filled and the lowest empty state are means over any states that are degenerate with them. Those within 0.3 eV can differ, since a flatter band nearby can outweigh that state.", "The rest of the states lies in shells that aren't named, such as most elements' outer s, or in no orbital, as between the atoms. Most metals' empty p shells aren't projected on, so their neighbours' counts and shares take in part of that weight.", "The remaining notes are on the crystal's structure and ground state.", "The gap in r²SCAN+rVV10 is typically 20 to 30% too narrow, by our tests."], "structure": {"cell": {"a": 6.057, "b": 7.029, "c": 8.81, "alpha": 98.58, "beta": 100.79, "gamma": 112.69}, "sites": [["Na", "1a", 0, 0, 0], ["Co", "1f", 0.5, 0, 0.5], ["C", "2i", 0.0483, 0.6124, 0.3449], ["C", "2i", 0.0748, 0.5786, 0.7719], ["C", "2i", 0.2644, 0.4943, 0.1322], ["C", "2i", 0.3573, 0.1494, 0.7434], ["C", "2i", 0.3896, 0.6863, 0.2446], ["O", "2i", 0.2456, 0.1708, 0.8433], ["O", "2i", 0.2751, 0.9884, 0.6235], ["O", "2i", 0.3084, 0.2857, 0.4319], ["O", "2i", 0.3429, 0.107, 0.2247], ["N", "2i", 0.033, 0.3605, 0.1242], ["N", "2i", 0.2811, 0.7402, 0.3525], ["N", "2i", 0.3655, 0.1501, 0.3702], ["H", "2i", 0.0364, 0.3364, 0.569], ["H", "2i", 0.2643, 0.6852, 0.7795], ["H", "2i", 0.3509, 0.4457, 0.0464]], "relaxed_in": "r²SCAN+rVV10", "starting_structure": "a measured one from the Crystallography Open Database"}, "values": {"filled_shells": {"Co 3d": {"electrons_per_atom": 7.4, "centre_eV": -1.27, "lower_mark_eV": -5.2, "upper_mark_eV": -0.1}, "C 2p": {"electrons_per_atom": 2.4, "centre_eV": -5.51, "lower_mark_eV": -9.6, "upper_mark_eV": -1.4}, "O 2p": {"electrons_per_atom": 4.6, "centre_eV": -3.38, "lower_mark_eV": -7.7, "upper_mark_eV": -0.6}, "N 2p": {"electrons_per_atom": 3.1, "centre_eV": -5.28, "lower_mark_eV": -8.9, "upper_mark_eV": -1.4}, "H 1s": {"electrons_per_atom": 0.7, "centre_eV": -6.1, "lower_mark_eV": -9.5, "upper_mark_eV": -3.4}}, "shares_within_0.3_eV_of_the_valence_band_top_percent": {"O 2p": 50, "Co 3d": 33, "N 2p": 8, "C 2p": 3, "the rest": 7}, "shares_within_0.3_eV_of_the_conduction_band_bottom_percent": {"N 2p": 45, "C 2p": 41, "O 2p": 8, "Co 3d": 3, "the rest": 4}, "shares_of_the_highest_filled_state_percent": {"O 2p": 69, "N 2p": 15, "C 2p": 4, "the rest": 12}, "shares_of_the_lowest_empty_state_percent": {"N 2p": 51, "C 2p": 40, "O 2p": 6, "the rest": 4}}, "ground_state": {"method": "r²SCAN+rVV10", "program": "our DFT code", "energy_above_hull_meV_per_atom": 346, "magnetic_order": "none"}, "run_times": {"this_property": ["Our DFT code, r²SCAN+rVV10 single point with density of states (32 atoms, 60 k-points, 693-point k-mesh for the density of states): 97 s on 16 vCPUs (AMD EPYC)."]}}